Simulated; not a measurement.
{"property": "formation energy and charge levels of a defect in a 2D semiconductor or insulator", "host": "monolayer MoSe₂ (2H)", "formula": "MoSe2", "defect": "an interstitial of C inside the layer", "symbol": "C_i", "series": ["Interstitials in monolayer MoSe₂, with what is put in changing", "Monolayers with C as an interstitial, with the host changing"], "method": "Plane-wave PAW DFT in our DFT code, on a free-standing monolayer that repeats only in its plane, with no symmetry and no vibrations. r²SCAN+rVV10 made 96 rough relaxations in a cell of 48 sites at one k-point, from different sites, remade bonds, random moves and net spins, and from the lowest neutral shapes among 120 relaxations in the learned potential PET-MAD and in another. r²SCAN+rVV10 relaxed the lowest few at each charge in the main cell of 108 sites at Γ, and HSE06, which has no dispersion here, relaxed the lowest few of those, and each charge's shape at the next. r²SCAN+rVV10 also tried HSE06's lowest. rev-vdW-DF2 relaxed only r²SCAN+rVV10's lowest, or failing that HSE06's. Each of these three functionals has its own lattice, which is held. Forces were brought under 0.025 eV/Å. The charges from −2 to +2 were tried. The screened hybrid is a single point on HSE06's structure. It is r²SCAN with a share of exact exchange that follows the sheet's calculated screening, from 6% at short range to 100% at long range. Spin–orbit coupling is only in the values that name it, which are single points with any moment along the normal. Each listed charge's lowest state in the main cell was tested by our DFT code's search for lower electronic states. A charged cell is corrected to a lone defect by our own form of the dielectric-slab correction (after Komsa and others, Phys. Rev. X 4, 031044), with r²SCAN+rVV10's static polarisabilities and the far atoms' potentials.", "lab_check_and_known_error": "This kind missed its lab check for levels, sites and ionisation energies, and passed it for the type of doping. The levels were measured by tunnelling in Mo and W dichalcogenides on substrates, while these sheets are free, and are themselves uncertain by 0.1 to 0.35 eV. With spin–orbit shifts added, HSE06's one-electron levels missed 21 measured depths by 0.30 eV on average (14% of the gap, against a mark of 10%), mostly by being shallower, and ordered 87% of clearly different pairs rightly. Its charge transition levels missed 12 by 0.29 eV (15%), the screened hybrid's by 0.27 (14%), and both ordered only 55% rightly. HSE06 had the measured type of doping in 24 of 26 cases, and the site, shape or spin in 10 of 14, some of them measured on thicker crystals, and two hosts' ionisation energies missed by 3% on average. Before doubtful measurements were set aside those were 25 of 29, 10 of 15 and, for three hosts, 6%. No formation energy was checked against a measurement. In r²SCAN+rVV10, and mostly in Mo and W dichalcogenides, a cell about twice as large moved formation energies and levels by 0.02 eV on average (under 1% of the mean energy or gap), though a shallow carrier's can move by 0.2. In that functional VASP repeated 49 formation energies to 0.02 eV on average (0.7% of their mean size), and 99 levels to under 0.01 eV (0.3% of the gap). In 59 cases from across this kind, a search with three times the starts found an HSE06 state that was over 0.1 eV lower (4% of a typical gap) at 10 of 195 charges, by up to 0.85 eV, though at none in a Mo or W dichalcogenide.", "definitions": "A defect counts as named while its guests stay near their sites and no other atom leaves its own by most of a bond. Other defects of the same atoms, such as swaps, weren't searched in full. Charge transition levels are thermodynamic, between the lowest shapes and spins found at each charge, and include the weakly screened energy of charging a sheet in vacuum. Of the band gaps, only the screened hybrid's and G₀W₀'s have that energy too, so a level just beyond another method's edge (a negative depth) can be inside a free sheet's gap. The screened hybrid's depths can be a few tenths of an eV too large, as its gap is mostly wider than G₀W₀'s and lacks spin–orbit coupling. A substrate or a dielectric would narrow the gap, and make donors and acceptors shallower. A carrier spreads over the cell if its mean weight on the outer half of the atoms is over 60% of that on all. A charge that is only such a carrier isn't counted, and a method that doesn't hold a charge has no value for its levels. A defect that is positive at mid-gap acts as a donor, and one that is negative as an acceptor, while a neutral one may still be a deep trap. There two charges are given where a level lies within 0.1 eV, and a neutral defect's spread carrier counts as given up. The screening length is 2π times the in-plane polarisability. One-electron levels are Kohn–Sham eigenvalues above that method's valence band, aligned by the far atoms with no charge correction. They're among the ten bands on either side of the last filled one, less those that spread over the cell. Without spin or spin–orbit coupling each holds two electrons. HSE06's solid reservoirs have r²SCAN+rVV10's cells, which are scaled to its own minimum unless they hold layers, chains or molecules. In a limit that is rich in one of the host's elements, the monolayer sets the other's, and no further compound is considered. A method in which the monolayer is unstable against its elements has no such limits. Heights count from the bent sheet, and nearest atoms are in Å from the defect's middle, with z along the normal. Moments are Hirshfeld's. A small v is a vacancy.", "notes": ["In HSE06 and r²SCAN+rVV10 neutral C_i is metastable, since the same atoms are lower as another defect, which is described at the end. No barrier between them was calculated, and no other neutral value is of that form.", "At the charge -2, r²SCAN+rVV10 didn't hold a further electron at the defect.", "In HSE06 the charge +1 is stable over less than 0.15 eV, which is within the method's error."], "host_values": {"lattice_constants_Å": {"HSE06": [3.281], "r²SCAN+rVV10": [3.304], "rev-vdW-DF2": [3.304]}, "bonds_in_HSE06_Å": {"Mo–Se": [2.51]}, "band_gap_eV": {"HSE06": 1.98, "screened hybrid": 2.44, "r²SCAN+rVV10": 1.57, "rev-vdW-DF2": 1.49, "r²SCAN+rVV10 with spin–orbit coupling": 1.46, "G₀W₀ from r²SCAN, on HSE06's structure": 2.18}, "valence_band_from_the_vacuum_eV": {"HSE06": -5.72, "screened hybrid": -5.99, "r²SCAN+rVV10": -5.58, "rev-vdW-DF2": -5.53, "r²SCAN+rVV10 with spin–orbit coupling": -5.48}, "static_screening_length_in_r²SCAN+rVV10_Å": 49.5, "carriers_trapped_by_the_perfect_sheet": {"about": "In the same cells and methods, the sheet with no defect was searched for a pair of holes or of electrons that traps itself, from joined atoms and broken bonds, and in HSE06 for a single carrier, from a few distortions. A positive depth means that they are lower trapped than in the band, and a negative one that the state is metastable. No barrier to trapping was calculated, and none of this was checked against a measurement.", "states": [{"carriers": "an electron", "structure_in_HSE06": "No bond is made or broken. The largest moment is 0.53 μB, on Mo.", "transition": "(0/-1)", "below_the_conduction_band_eV": {"HSE06": -0.29, "screened hybrid": -0.07}}]}, "formation_energy_eV_per_formula_unit": {"HSE06": -2.31, "r²SCAN+rVV10": -2.05, "rev-vdW-DF2": -1.85}}, "formation_energy_when_neutral_eV": {"caution": "Some of these results are doubtful; see the notes after them.", "from graphite": {"HSE06": 3.87, "r²SCAN+rVV10": 3.8, "rev-vdW-DF2": 3.55}, "notes_on_the_results": {"caution": ["At the charge 0 the same atoms were 0.5 eV lower as another defect, in HSE06, which isn't counted."]}}, "energy_released_as_the_free_neutral_atom_joins_the_sheet_eV": {"HSE06": 3.82, "r²SCAN+rVV10": 3.91, "rev-vdW-DF2": 4.27}, "charge_with_the_Fermi_level_at_mid_gap": {"HSE06": "0", "screened hybrid": "0", "r²SCAN+rVV10": "0", "rev-vdW-DF2": "0"}, "charges_stable_within_the_gap": {"HSE06": [1, 0], "screened hybrid": [1, 0]}, "charge_transition_levels": [{"transition": "(+2/+1)", "from_the_vacuum_eV": {"HSE06": -6.04, "screened hybrid": -6.07, "r²SCAN+rVV10": -6.09, "rev-vdW-DF2": -6.08, "r²SCAN+rVV10 with spin–orbit coupling": -6.09}, "above_the_valence_band_eV": {"HSE06": -0.32, "screened hybrid": -0.09, "r²SCAN+rVV10": -0.51, "rev-vdW-DF2": -0.55, "r²SCAN+rVV10 with spin–orbit coupling": -0.61}, "below_the_conduction_band_eV": {"HSE06": 2.29, "screened hybrid": 2.52, "r²SCAN+rVV10": 2.08, "rev-vdW-DF2": 2.04, "r²SCAN+rVV10 with spin–orbit coupling": 2.07}}, {"transition": "(+1/0)", "caution": "Some of these results are doubtful; see the notes after them.", "from_the_vacuum_eV": {"HSE06": -5.62, "screened hybrid": -5.61, "r²SCAN+rVV10": -5.62, "rev-vdW-DF2": -5.62, "r²SCAN+rVV10 with spin–orbit coupling": -5.61}, "above_the_valence_band_eV": {"HSE06": 0.1, "screened hybrid": 0.38, "r²SCAN+rVV10": -0.04, "rev-vdW-DF2": -0.09, "r²SCAN+rVV10 with spin–orbit coupling": -0.13}, "below_the_conduction_band_eV": {"HSE06": 1.88, "screened hybrid": 2.06, "r²SCAN+rVV10": 1.61, "rev-vdW-DF2": 1.58, "r²SCAN+rVV10 with spin–orbit coupling": 1.59}, "notes_on_the_results": {"caution": ["At the charge 0 the same atoms were 0.5 eV lower as another defect, in HSE06, which isn't counted."]}}, {"transition": "(0/-1)", "caution": "Some of these results are doubtful; see the notes after them.", "from_the_vacuum_eV": {"HSE06": -3.54, "screened hybrid": -3.54}, "above_the_valence_band_eV": {"HSE06": 2.18, "screened hybrid": 2.44}, "below_the_conduction_band_eV": {"HSE06": -0.21, "screened hybrid": -0.01}, "notes_on_the_results": {"caution": ["In HSE06 and the screened hybrid the perfect sheet's own level for trapped electrons is deeper than this one or within 0.2 eV of it, so in this step the defect holds them little better, if at all. At the charge 0 the same atoms were 0.5 eV lower as another defect, in HSE06, which isn't counted. At the charge -1 the same atoms were 1.6 eV lower as another defect, in r²SCAN+rVV10's rough search, which isn't counted."]}}], "agreement_of_the_methods": "HSE06, r²SCAN+rVV10 and rev-vdW-DF2 agree on the sign of the formation energy from the elements, and span 0.32 eV, or 8% of the largest. HSE06, screened hybrid, r²SCAN+rVV10 and rev-vdW-DF2 agree on its charge at mid-gap. From the vacuum, the 4 functionals' (+2/+1) levels span 0.05 eV, or 3% of HSE06's gap. From the vacuum, the 4 functionals' (+1/0) levels span 0.01 eV, or 1% of HSE06's gap. From the vacuum, the 2 functionals' (0/-1) levels span 0.00 eV, or 0% of HSE06's gap.", "states": [{"charge": 2, "method": "HSE06", "net_spin_μB": 0, "structure": "One C lies in the sheet's middle plane, in a hollow, with 3 Mo at 1.93, 1.98 and 2.38 Å and 2 Se at 2.11 Å.", "Bader_charges_e": ["C -0.85"], "one_electron_levels_in_the_gap_eV": {"HSE06": ["1.14: empty, 58% on Mo, 32% on Se, 10% on C", "1.74: empty, 62% on Mo, 37% on Se", "1.88: empty, 70% on Mo, 28% on Se"], "r²SCAN+rVV10 with spin–orbit coupling": ["0.60 (×2): empty", "1.22 (×2): empty", "1.35 (×2): empty"]}, "charge_correction_eV": 2.9, "nearest_atoms": ["C 0.00 0.00 0.00", "Mo 1.85 -0.55 0.00", "Mo -1.93 -0.41 0.00", "Se -0.07 -1.36 1.61", "Se -0.07 -1.36 -1.60", "Mo -0.15 2.38 0.00", "Se 1.60 1.45 1.66", "Se 1.60 1.44 -1.65", "Se -1.84 1.51 1.69", "Se -1.84 1.51 -1.68", "Mo -0.08 -3.31 0.00"]}, {"charge": 1, "method": "HSE06", "net_spin_μB": 1, "structure": "One C lies in the sheet's middle plane, in a hollow, with 3 Mo at 1.98, 2.04 and 2.20 Å and 2 Se at 2.27 Å.", "largest_moments_μB": ["Mo 0.28", "Mo 0.25", "Mo 0.16", "C 0.10"], "Bader_charges_e": ["C -0.77"], "one_electron_levels_in_the_gap_eV": {"HSE06": ["0.16: up, filled, 54% on Mo, 36% on Se, 9% on C", "1.96: up, empty, 66% on Mo, 32% on Se", "0.98: down, empty, 53% on Mo, 35% on Se, 12% on C"], "r²SCAN+rVV10 with spin–orbit coupling": ["0.10: filled", "0.47: empty", "1.45: empty"]}, "charge_correction_eV": 0.73, "nearest_atoms": ["C 0.00 0.00 0.00", "Mo 1.81 -0.80 0.00", "Mo -1.90 -0.72 0.00", "Mo -0.11 2.20 0.00", "Se -0.06 -1.59 1.62", "Se -0.06 -1.59 -1.62", "Se 1.62 1.21 1.65", "Se 1.62 1.21 -1.65", "Se -1.81 1.25 1.67", "Se -1.81 1.25 -1.67", "Mo -0.07 -3.51 0.00"]}, {"charge": 0, "method": "HSE06", "net_spin_μB": 0, "structure": "One C lies in the sheet's middle plane, in a hollow, with 3 Mo at 2.06 Å.", "Bader_charges_e": ["C -0.73"], "one_electron_levels_in_the_gap_eV": {"HSE06": [], "r²SCAN+rVV10 with spin–orbit coupling": ["0.01 (×2): filled"]}, "nearest_atoms": ["C 0.00 0.00 0.00", "Mo 1.79 -1.03 0.00", "Mo 0.00 2.06 0.00", "Mo -1.79 -1.03 0.00", "Se -1.68 0.97 1.64", "Se -1.68 0.97 -1.63", "Se 0.00 -1.94 1.64", "Se 0.00 -1.94 -1.64", "Se 1.68 0.97 -1.64", "Se 1.68 0.97 1.64", "Mo 0.00 -3.83 0.00", "Mo 3.32 1.92 0.00", "Mo -3.32 1.91 0.00"]}, {"charge": -1, "method": "HSE06", "net_spin_μB": 1, "structure": "One C lies in the sheet's middle plane, in a hollow, with 3 Mo at 2.07 Å.", "largest_moments_μB": ["Mo 0.68", "Mo 0.11", "Mo 0.10", "Mo 0.06"], "Bader_charges_e": ["C -0.73"], "one_electron_levels_in_the_gap_eV": {"HSE06": ["0.01: up, filled, 58% on Mo, 35% on Se, 7% on C", "0.07: up, filled, 57% on Mo, 36% on Se, 7% on C", "1.33: up, filled, 67% on Mo, 32% on Se", "0.01: down, filled, 60% on Mo, 34% on Se, 6% on C", "0.09: down, filled, 50% on Mo, 41% on Se, 9% on C", "0.19: down, filled, 69% on Mo, 29% on Se"]}, "charge_correction_eV": 0.7, "nearest_atoms": ["C 0.00 0.00 0.00", "Mo -1.81 -0.98 0.00", "Mo 1.80 -1.02 0.00", "Mo 0.02 2.07 0.00", "Se 0.00 -1.95 1.61", "Se 0.00 -1.95 -1.61", "Se -1.66 0.99 1.65", "Se -1.66 0.99 -1.65", "Se 1.70 0.97 1.63", "Se 1.70 0.97 -1.64", "Mo -3.30 1.93 0.00", "Mo 3.33 1.92 0.00"]}], "lowest_neutral_shapes_of_the_search": [{"method": "r²SCAN+rVV10, roughly, in the small cell", "above_the_lowest_eV": 0.0, "net_spin_μB": 0, "structure": "One C lies in the sheet's middle plane, in a hollow, with 3 Mo at 2.07 Å."}, {"method": "r²SCAN+rVV10, roughly, in the small cell", "above_the_lowest_eV": 1.2, "net_spin_μB": 0, "structure": "One C lies 0.55 Å from the sheet's middle plane, in a hollow, with 1 Se at 1.94 Å and 3 Mo at 1.97, 2.01 and 2.76 Å. Of the host's atoms, these have drawn apart: Mo–Se from 2.53 to 3.40 Å."}, {"method": "r²SCAN+rVV10, roughly, in the small cell", "above_the_lowest_eV": 2.02, "net_spin_μB": 0, "structure": "One C lies 1.25 Å from the sheet's middle plane, in a hollow, with 2 Se at 1.90 Å and 1 Mo at 1.97 Å. Of the host's atoms, these have drawn apart: Mo–Se from 2.53 to 3.25 Å and Mo–Se from 2.53 to 3.26 Å."}], "the_same_neutral_atoms_as_another_defect": {"lower_by_eV": {"HSE06": 0.51, "r²SCAN+rVV10": 0.56}, "method": "HSE06", "net_spin_μB": 0, "structure": "One Se lies 1.00 Å outwards and 0.62 Å sideways from a site of Se, with 1 C at 1.82 Å and 1 Mo at 2.76 Å. From it, that site's other neighbours are 2 Mo at 3.54 Å. One C lies 0.60 Å inwards and 0.21 Å sideways from a site of Se, with 1 Se at 1.82 Å and 3 Mo at 2.08 (×2) and 2.18 Å."}, "run_times": ["r²SCAN+rVV10 single point in our DFT code (48 atoms): 16 s on 4 vCPUs (AMD EPYC).", "r²SCAN+rVV10 rough relaxations of the search, up to eight in turn, in our DFT code, 19 runs (49 atoms): 39 to 1,914 s each on 4 vCPUs (AMD EPYC, Intel Xeon).", "relaxations with a learned potential, and not DFT (49 atoms): 11 s on one shared H100.", "relaxations with the learned potential PET-MAD, and not DFT (49 atoms): 158 s on 16 vCPUs (AMD EPYC).", "r²SCAN+rVV10 single point in our DFT code, 5 runs (108 to 109 atoms): 37 to 128 s each on 16 vCPUs (AMD EPYC).", "r²SCAN+rVV10 relaxation in our DFT code, 9 runs (109 atoms): 69 to 197 s each on 16 vCPUs (AMD EPYC, Intel Xeon).", "HSE06 single point in our DFT code (108 atoms): 18 s on one H200.", "HSE06 relaxation in our DFT code, 3 runs (109 atoms): 201 to 586 s each on 16 vCPUs (AMD EPYC, Intel Xeon).", "HSE06 relaxation in our DFT code, 5 runs (109 atoms): 12 to 54 s each on one H200.", "r²SCAN+rVV10 search for a lower electronic state in our DFT code, 4 runs (109 atoms): 434 to 1,201 s each on 16 vCPUs (AMD EPYC, Intel Xeon).", "HSE06 search for a lower electronic state in our DFT code, 3 runs (109 atoms): 44 to 55 s each on one H200.", "HSE06 relaxation in our DFT code, 2 runs (109 atoms): 12 to 28 s each on one H100.", "HSE06 search for a lower electronic state in our DFT code (109 atoms): 3,214 s on 32 vCPUs (Intel Xeon).", "screened hybrid single point in our DFT code (108 atoms): 23 s on one H200.", "screened hybrid single point with a search for a lower electronic state in our DFT code, 2 runs (109 atoms): 53 to 121 s each on one H100.", "rev-vdW-DF2 single point in our DFT code (108 atoms): 30 s on 16 vCPUs (AMD EPYC).", "rev-vdW-DF2 relaxation with a search for a lower electronic state in our DFT code, 4 runs (109 atoms): 75 to 653 s each on 16 vCPUs (AMD EPYC, Intel Xeon).", "r²SCAN+rVV10 spin–orbit single point in our DFT code (108 atoms): 14 s on one H200.", "r²SCAN+rVV10 spin–orbit single point with a search for a lower electronic state in our DFT code (109 atoms): 22 s on one H100.", "screened hybrid single point with a search for a lower electronic state in our DFT code, 2 runs (109 atoms): 45 to 104 s each on one H200.", "r²SCAN+rVV10 spin–orbit single point with a search for a lower electronic state in our DFT code, 2 runs (109 atoms): 19 to 42 s each on one H200.", "HSE06 search for a lower electronic state in our DFT code (109 atoms): 56 s on one H100."]}